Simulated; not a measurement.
{"formula": "C3H8N4O2S", "space_group": "P2_1/c", "property": "Bader charges", "method": {"name": "r²SCAN+rVV10, with Bader's analysis of the density", "program": "our DFT code", "known_error": "In our tests on over 100 crystals, our DFT code's and VASP's mean charges of an element differed by 0.01 e in the median, and by about 0.3 e at most, in perchlorates, where our DFT code's match a calculation with all the electrons."}, "notes": ["Sites are numbered by element in the order of the structure's list, and are given only where an element's atoms differ by 0.05 e or more.", "A Bader charge is not an oxidation state: in a salt it's usually smaller, and in an alloy it also counts how the atoms share the space.", "Our own script averages the atoms' charges, and gives any maximum of the density on a bond between two like atoms of a non-metal or metalloid to those atoms.", "The remaining notes are on the crystal's structure and ground state.", "In a crystal of molecules, the gap in r²SCAN+rVV10 was typically 35 to 45% narrower than by G₀W₀ in our tests."], "values": {"mean_charges_e": {"C": 1.46, "H": 0.45, "O": -1.29, "N": -1.34, "S": -0.04}, "charges_of_unlike_sites_e": {"C1": 1.72, "C2": 1.83, "C3": 0.82, "H1": 0.06, "H2": 0.52, "H3": 0.52, "H4": 0.53, "H5": 0.53, "H6": 0.49, "H7": 0.48, "H8": 0.48, "N1": -1.35, "N2": -1.35, "N3": -1.35, "N4": -1.3}, "mean_basin_volumes_Å3": {"C": 5.9, "H": 3.2, "O": 17.1, "N": 16.5, "S": 30.8}}, "structure": {"cell": {"a": 12.775, "b": 5.393, "c": 11.325, "beta": 115.89}, "sites": [["C", "4e", 0.0868, 0.2327, 0.0482], ["C", "4e", 0.2264, 0.6688, 0.2996], ["C", "4e", 0.3532, 0.1917, 0.9113], ["H", "4e", 0.041, 0.1452, 0.4623], ["H", "4e", 0.0882, 0.7381, 0.3433], ["H", "4e", 0.1061, 0.5534, 0.7348], ["H", "4e", 0.2147, 0.0629, 0.9357], ["H", "4e", 0.2512, 0.6052, 0.6715], ["H", "4e", 0.3108, 0.1677, 0.5514], ["H", "4e", 0.3547, 0.6474, 0.2438], ["H", "4e", 0.4285, 0.0232, 0.5401], ["O", "4e", 0.0436, 0.2037, 0.1271], ["O", "4e", 0.1802, 0.1338, 0.0587], ["N", "4e", 0.1346, 0.7081, 0.7938], ["N", "4e", 0.2616, 0.0305, 0.8818], ["N", "4e", 0.2802, 0.7386, 0.229], ["N", "4e", 0.3615, 0.1463, 0.5035], ["S", "4e", 0.4451, 0.1949, 0.8408]], "relaxed_in": "r²SCAN+rVV10", "starting_structure": "a measured one from the Crystallography Open Database"}, "ground_state": {"method": "r²SCAN+rVV10", "program": "our DFT code", "energy_above_hull_meV_per_atom": 76, "magnetic_order": "none"}, "run_times": {"this_property": ["Our DFT code, r²SCAN+rVV10 single point with Bader charges (72 atoms, 60 k-points): 49 s on 16 vCPUs (Intel Xeon)."]}}